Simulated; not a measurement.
{"formula": "Be2PN3", "space_group": "Cmc2_1", "property": "point defect", "of": {"defect": "Sc on Be's site"}, "method": {"name": "HSE06 supercell at one k-point, with the atoms held where r²SCAN left them after a search in PBEsol, and corrected for its size", "program": "VASP 6.6.1, with our DFT code for the band gap and the permittivities, and pydefect 0.10.1 for the correction"}, "notes": ["Charges from +1 to −3 were calculated, in a supercell of 96 atoms whose images lie 9.7 Å apart. There, at one mean-value k-point, away from Γ, VASP relaxed 16 defect structures with PBEsol, and then, with r²SCAN, the best at each charge that the defect held. A relaxation stops, often at its first step in the second functional, once it is predicted to gain under 4 meV more in the first or 8 meV in the second, and that gain is counted. One that runs out of steps may have up to 50 meV left. The size correction (after Kumagai and Oba) uses a static permittivity of 8.3 to 9.4 by axis.", "VASP then ran HSE06 on five of the defect's structures and on the perfect cell, with the atoms held. Those are the states that were stable in r²SCAN or might become so, with any other spin that lay lowest in PBEsol but that neither of the two could hold, and the hybrid hasn't tested any other charge. The valence-band top is the perfect cell's highest level, moved by r²SCAN's step from its k-point to the true top, and the gap of 6.3 eV is HSE06's by our DFT code.", "Where Sc has a partly filled d or f shell, its levels are less sure, since its structures and spins come from semilocal functionals, and a hybrid too can misplace such a shell.", "Only the nearest neighbours are listed, so longer bonds may be left out.", "The remaining notes are on the crystal's structure and ground state.", "The gap in r²SCAN is typically 20 to 30% too narrow, by our tests."], "caution": "Some of these results are doubtful; see the notes after them.", "values": {"host_band_gap_eV": 6.33, "stable_charges": null, "transition_levels": [{"charges": "+1/0", "above_valence_band_eV": 5.0, "below_conduction_band_eV": 1.32}, {"charges": "0/-1", "above_valence_band_eV": 5.09, "below_conduction_band_eV": 1.24}, {"charges": "-1/-3", "above_valence_band_eV": null, "below_conduction_band_eV": null}]}, "structure": {"cell": {"a": 8.428, "b": 4.873, "c": 4.564}, "sites": [["Be", "8b", 0.1714, 0.1613, 0], ["P", "4a", 0, 0.3236, 0.484], ["N", "4a", 0, 0.3509, 0.8554], ["N", "8b", 0.16, 0.1733, 0.3794]], "relaxed_in": "r²SCAN", "starting_structure": "a calculated one, made by putting other elements into a structure from the Materials Project or the Crystallography Open Database and relaxing it with the learned potential PET-OMat"}, "ground_state": {"method": "r²SCAN", "program": "our DFT code", "energy_above_hull_meV_per_atom": 0, "magnetic_order": "none"}, "notes_on_the_results": {"notes": ["The study in r²SCAN has these doubts. At a charge of −3, but for the move of the conduction-band bottom to HSE06's, electrons are bound hardly more deeply than in the perfect crystal, if at all, and may lie on the host. So that charge isn't counted. Whether a charge more negative than −1 is stable isn't known, since that turns on an energy that this method can't give. The hybrid ran only on its structures, so a level beside a charge of −3 isn't settled here either.", "As the Fermi level rises through the gap, the defect's charge seems to go from +1 to 0, then −1, then −3. (+1/0) lies 5.00 eV above the valence-band top and 1.32 eV below the conduction-band bottom. (0/−1) lies 5.09 eV above the valence-band top and 1.24 eV below the conduction-band bottom. (−1/−3) isn't settled, and came out 5.91 eV above the valence-band top and 0.42 eV below the conduction-band bottom. It takes more than one electron at once (negative U), and there the charge −2 lies 0.32 eV higher.", "Counting from the valence-band top, the study from r²SCAN's energies, in the same gap, has (+1/−1) at 5.11 eV; (−1/−3) at 5.95 eV. Not all of that study's levels are settled.", "At a charge of +1, it has 4 N at 1.97 to 2.05 Å, where Be had 4 N at 1.72 to 1.84 Å. At a charge of 0, with one unpaired electron and 84% of the atoms' spin on one Sc, it has 4 N at 2.01 to 2.13 Å, where Be had 4 N at 1.72 to 1.84 Å. At a charge of −1, it has 4 N at 2.00 to 2.08 Å, where Be had 4 N at 1.72 to 1.84 Å, and lies 0.3 Å off the site. At a charge of −3, it has 4 N at 2.04 to 2.16 Å and 1 P at 2.37 Å, where Be had 4 N at 1.72 to 1.84 Å.", "The charge 0 is stable by only 0.04 eV, which is within this method's error, so it may not be stable at all. HSE06 often makes so wide a gap too narrow, by a few tenths of an eV or, in the widest, by over 2 eV, so levels may lie further from one edge or both than is given, and one just inside the true gap may be missed."], "on_the_method": {"known_error": "Twenty donors' levels were 0.13 eV from measured ones on average, but the eight deeper than 0.1 eV were 0.3 off and the worst 1.2."}}, "run_times": {"this_property": ["Our DFT code, r²SCAN single point (12 atoms, 90 k-points): 3 s on 4 vCPUs (AMD EPYC 9R45).", "Our DFT code, HSE06 single point with band energies (12 atoms, 64 k-points, bands at 4 k-points): 15 s on 16 vCPUs (AMD EPYC).", "Our DFT code, r²SCAN single point with band energies (12 atoms, 216 k-points, bands at 4 k-points): 4 s on 4 vCPUs (AMD EPYC 9R45).", "Our DFT code, r²SCAN DFPT Γ-point phonons, permittivity and Born charges with their ground state (12 atoms, 90 k-points, further k-points of its own for the field's response): 14 s on 16 vCPUs (AMD EPYC).", "pydefect, finite-size charge corrections, 21 runs: 2 to 3 s each on 4 vCPUs, summing to 43 s.", "Its runs, timed or not, include those on the perfect crystal, and the semilocal search for the defect's structures."]}}